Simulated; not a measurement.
{"formula": "HfCo6As4", "space_group": "P-6m2", "property": "electric field gradients and quadrupole couplings", "method": {"name": "r²SCAN", "program": "dft", "known_error": "In our tests on 74 crystals, none a known magnet or with a U, 83 quadrupole couplings lay typically 10% from the measured ones, but small ones can be far off, and in four salts with nearly degenerate d orbitals Fe's Mössbauer splittings were mostly 1.6 to 3 times too large."}, "notes": ["The gradients are for atoms at rest. Vzz is the tensor's principal value of largest size. A coupling is the size of eQVzz/h, for the isotope's tabulated quadrupole moment Q (Stone, IAEA, INDC(NDS)-0833, 2021). A site's number counts its element's sites in the structure's order.", "Spin–orbit coupling is left out, which can move the gradients at and beside Hf. In our tests it moved some heavy elements' by next to nothing, and Bi's in Bi₂Se₃ by over half.", "The remaining notes are on the crystal's structure and ground state.", "r²SCAN puts the magnetic metals Cr, Fe and Co too low in energy beside many of their compounds, so one that has been made can seem unstable, most of all where that element is among its competing phases.", "r²SCAN can give a metal moments that are too large, or that the real one lacks, and can choose the wrong order."], "caution": "Some of these results are doubtful; see the notes after them.", "structure": {"cell": {"a": 6.758, "c": 3.597}, "sites": [["Hf", "1a", 0, 0, 0], ["Co", "3j", 0.5331, 0.4669, 0], ["Co", "3k", 0.1991, 0.8009, 0.5], ["As", "1c", "1/3", "2/3", 0], ["As", "3k", 0.8135, 0.1865, 0.5]], "relaxed_in": "r²SCAN", "starting_structure": "a calculated one from the Alexandria database"}, "values": {"sites": {"Hf": {"Vzz_1e21_V_per_m2": -8.13, "asymmetry": 0.17, "isotope": "177Hf", "quadrupole_coupling_size_MHz": 662, "highest_NQR_line_MHz": 142}, "Co1": {"Vzz_1e21_V_per_m2": -3.18, "asymmetry": 0.36, "isotope": "59Co", "quadrupole_coupling_size_MHz": 32.2, "highest_NQR_line_MHz": 6.82}, "Co2": {"Vzz_1e21_V_per_m2": 2.49, "asymmetry": 0.32, "isotope": "59Co", "quadrupole_coupling_size_MHz": 25.3, "highest_NQR_line_MHz": 5.36}, "As1": {"Vzz_1e21_V_per_m2": -1.32, "asymmetry": 0.82, "Vzz_axis": "along c", "isotope": "75As", "quadrupole_coupling_size_MHz": 9.9, "highest_NQR_line_MHz": 5.48}, "As2": {"Vzz_1e21_V_per_m2": 6.68, "asymmetry": 0.07, "Vzz_axis": "at right angles to c", "isotope": "75As", "quadrupole_coupling_size_MHz": 50.2, "highest_NQR_line_MHz": 25.1}}}, "ground_state": {"method": "r²SCAN", "program": "dft", "energy_above_hull_meV_per_atom": 75, "magnetic_order": "antiferromagnetic", "kind_of_order_is_decided_in_this_method": false}, "notes_on_the_results": {"notes": ["By Löwdin's projections, As1's p orbital along the axis of Vzz holds 1.33 electrons, and the two across it 1.30 each on average; As2's p orbital along the axis of Vzz holds 1.19 electrons, and the two across it 1.30 each on average. These counts move charge from anions to cations, so they compare only between sites with like neighbours, and to about 0.03 electron. In our tests an imbalance of under 0.2 electron followed the gradient poorly.", "At Hf, Co1 and Co2, a coarser mesh of k-points may change the gradient by up to a quarter, or by 0.04 × 10²¹ V/m² where it is small.", "The gradients are those of the magnetic state, whose order, uneven filling of the orbitals or slight distortion can give a site a gradient or an asymmetry that the structure's symmetry forbids. Where it makes a site's atoms differ, the largest is given. Vzz runs from +6.45 to +6.68 at As2, from −3.18 to −2.91 at Co1 and from +1.30 to +2.49 at Co2. An NQR line leaves out the hyperfine field of that order, which would split it.", "Where the asymmetry is near 1, Vzz's sign and axis say little.", "The remaining notes are on the crystal's structure and ground state.", "The magnetic order is undecided, since the lowest states are too close to rank with confidence.", "In its magnetic order, a distortion shifts atoms by up to 0.02 Å, which is averaged out in the structure that is given."]}, "run_times": {"this_property": ["r²SCAN single point with electric field gradients, 2 runs (22 atoms, spin-polarised): 1.7 min (300 k-points) and 4.6 min (672 k-points) on 16 vCPUs (AMD EPYC).", "r²SCAN single point (22 atoms, 448 k-points, spin-polarised): 4.7 min on 16 vCPUs (AMD EPYC).", "Together these used 2.9 vCPU-hours."]}}